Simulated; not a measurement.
{"property": "hyperfine couplings of a paramagnetic defect, as ESR and ENDOR would see them", "host": "β-Ga₂O₃", "formula": "Ga2O3", "defect": "a vacancy of Ga", "symbol": "v_Ga", "charge": -2, "spin_S": "1/2", "lies_on": "site 1 of Ga's 2 kinds (4 O at a mean 1.84 Å in the crystal)", "method": "Every coupling is calculated by DFT, and not measured, in the plane-wave PAW program VASP 6.6.1 (a patched build), with the tensors as in Szász, Hornos, Marsman and Gali (Phys. Rev. B 88, 075202). Each is under its method's name: the screened hybrid HSE06; DD-PBE0, an unscreened hybrid with a share of 1/ε∞ = 0.265 of exact exchange (with ε∞ from r²SCAN in our DFT code); the meta-GGA r²SCAN; or the GGA PBEsol. With less exact exchange a trapped carrier tends to spread further. The cell has 170 sites, on r²SCAN's lattice from our DFT code, with the Γ point alone, a cutoff of 405 eV and the PAW files Ga_d_GW and O. The starting structure and the spin came from an earlier search over sites, shapes and spins, in r²SCAN and HSE06 in our DFT code. HSE06 relaxed it at that spin, aiming at forces under 0.05 eV/Å. Each method was then made self-consistent at that one structure and spin, from HSE06's orbitals. The contact term includes VASP's perturbative term for the core's polarisation at O, which VASP finds with a GGA's potential in every method. It leaves out the frozen core's polarisation at Ga. The calculation is scalar-relativistic, with no spin–orbit coupling, and so has no g shift and no orbital term. It has no vibrations either. Nuclear spins, moments and abundances are from EasySpin's table, after Stone (IAEA INDC(NDS)-0658 and 0650).", "lab_check": "For nuclei other than transition-metal guests' own, the method passed its check against 73 measured couplings of 45 centres: HSE06's median error in a coupling's size was 7%, with 65 within 30%. DD-PBE0's was 7%, r²SCAN's 10% and PBEsol's 19%. HSE06's median error in 16 measured quadrupole couplings' sizes was 8%, and 58 of 71 centres had the point group of their source's model. Signs weren't checked, and many of the measured values were read from abstracts or from others' tables. Another 8 measured centres have no finished calculation.", "known_error": "In tests in HSE06 on a few centres, the largest coupling of the atom with the most spin changed by up to 7% in a cell twice as large (5 centres, in SiC, AlN, Si₃N₄ and HfO₂), by up to 3% with a higher cutoff and finer grids (9 centres), and by under 1% when relaxed further (10). In the first two of those tests, weaker couplings changed by up to 11% and 6%. All of those were at the Γ point. For five more centres in smaller cells of InGaZnO₄, In₂O₃ and ZnO, three of them at a mean-value point, the higher cutoff and finer grids changed none by over 4%. In narrower gaps the spin reaches further, and the errors are larger: for Se⁺ in Si, in PBEsol, 512 sites on a mesh changed the nearest Si's coupling by about 20%, and a weaker one by over a factor of two. Each PAW file was tested on a few small radicals or free ions, against all-electron X2C in PySCF in the same functional, with the coupling's operator by our own code. Each isotope below has VASP's error in a for the worst test with s-like spin, and for the worst with pure p or d spin, whose a comes from polarisation alone, where there was such a test. Those errors are percentages of the all-electron HSE06 value, and a positive one lies on the side away from zero. With p or d spin, much of r²SCAN's and PBEsol's difference from HSE06 in a is this error in the core's treatment, so b and the atoms' spins compare the functionals more fairly. The field gradients weren't tested in that way. Quadrupole couplings of B, Zn, Ga, Ge and In may be somewhat off. Searching 61 defects again, with three times the random moves, found a lower state at 7 of their 183 stable charges (4%).", "definitions": "Couplings are for H = S·A·I, with the state's whole spin S, and include the sign of the isotope's magnetic moment. The isotropic part a is the contact term. The axial part b is half of the dipolar principal value of largest size, so an axial tensor has a + 2b along its axis and a − b across it. At g = 2, 28.0 MHz splits a line by 1 mT. Vzz is the electric field gradient's principal value of largest size, and η is |Vxx − Vyy|/|Vzz|. In the methods other than HSE06, b and Vzz are from the principal values whose axes lie nearest to HSE06's. An atom's spin is the net spin, in electrons, of all the space that is nearer to it than to any other atom, so a vacancy's is shared among its neighbours. The parts by angular momentum are those within its PAW sphere, which misses much of a diffuse orbital and can take in some of a neighbour's. Places are in Å from the defect's middle. They and the axes are in the Cartesian frame of the primitive cell below. A small v is a vacancy.", "notes": ["The search left doubts about this state, such as whether the rearranged host holds its carrier as much as the defect does, or whether it's the lowest."], "structure_in_HSE06": {"in_words": "One Ga lies between the sites, with 6 O at 1.87 to 2.21 Å. One Ga lies between the sites, with 6 O at 1.92 to 2.05 Å. A 4-fold site of Ga is empty, 1.57 Å from the Ga and 4.54 Å from the Ga. A 4-fold site of Ga is empty, 2.06 Å from the Ga and 1.88 Å from the Ga. A 4-fold site of Ga is empty, 4.70 Å from the Ga and 1.73 Å from the Ga. Those two atoms are 3.21 Å apart. A host's atom between the sites, with an empty site beside it, has sometimes just swung aside, with its bonds whole.", "atoms_as_element_x_y_z_spin": ["Ga -0.24 -0.01 1.65 0.00", "Ga 0.56 0.01 -1.46 0.00", "O 0.22 -1.37 -0.01 0.00", "O 0.23 1.37 -0.01 0.00", "O -1.93 0.01 0.86 0.00", "O 0.94 -1.44 -2.66 0.01", "O 0.93 1.47 -2.66 0.01", "O -0.41 1.50 2.82 0.00", "O -0.41 -1.51 2.83 0.00", "O 1.62 -0.01 2.13 0.00", "O -0.63 0.02 -4.89 0.93", "O -1.43 0.00 -1.67 0.00", "O 2.59 0.00 -1.18 0.00", "O -2.93 0.00 4.02 0.00"]}, "spin_on_all_atoms_by_element": {"HSE06": {"Ga": -0.02, "O": 1.02}, "DD-PBE0": {"Ga": -0.02, "O": 1.02}, "r²SCAN": {"Ga": -0.02, "O": 1.02}, "PBEsol": {"Ga": -0.02, "O": 1.02}}, "isotopes": {"⁶⁹Ga": {"I": "3/2", "γ/2π_MHz/T": 10.248, "Q_barn": 0.171, "natural_abundance_percent": 60.108, "tests_on_radicals": {"with s-like spin": {"all_electron_a_in_HSE06_MHz": 1783, "VASP's_error_percent": {"HSE06": -1, "r²SCAN": -3, "PBEsol": 0}}, "with pure p spin": {"all_electron_a_in_HSE06_MHz": -310, "VASP's_error_percent": {"HSE06": 22, "r²SCAN": 31, "PBEsol": 5}}, "VASP's_error_in_b_in_HSE06_percent": -2}}, "¹⁷O": {"I": "5/2", "γ/2π_MHz/T": -5.774, "Q_barn": -0.0256, "natural_abundance_percent": 0.038, "tests_on_radicals": {"with s-like spin": {"all_electron_a_in_HSE06_MHz": -275, "VASP's_error_percent": {"HSE06": 3, "r²SCAN": 15, "PBEsol": 6}}, "with pure p spin": {"all_electron_a_in_HSE06_MHz": -58.8, "VASP's_error_percent": {"HSE06": 5, "r²SCAN": 69, "PBEsol": 19}}, "VASP's_error_in_b_in_HSE06_percent": 2}}}, "about_the_shells": "No symmetry was imposed on the runs. The approximate point group has those of the crystal's operations that keep the nearby atoms within 0.07 Å (0.2 Å in a flexible network, if its bonds match), and the main spins and their couplings within 15%, in HSE06 or on a mesh if one was run. Spins and tensors are averaged over it, since the supercell and its k-point often have less symmetry than the defect. Where they split like nuclei by more than that, the group found is too low. A shell is the nuclei of one element that lie about as far from the defect's middle and whose principal values match within about 5% of the largest, by symmetry or by chance. Its values are their mean, and its place, neighbours and axis are those of one of them. Only the defect's own atoms, those with the most spin and the most strongly coupled are given, and none that lies nearly as close to the defect's image in the next cell. The values are for one frozen structure, whose spin can be gathered on fewer atoms than ESR finds. A real centre that hops or tunnels between like distortions shows their average, and one on another of the host's sites may differ.", "approximate_point_group": "Cs", "shells": [{"nucleus": "⁶⁹Ga", "count": 1, "role": "the defect's own", "place_Å": "0.56 0.01 -1.46", "from_the_nearest_atom_with_the_most_spin_Å": 3.64, "neighbours": "6 O at 1.92 to 2.05 Å", "spin_on_each_atom": {"HSE06": 0.0, "DD-PBE0": 0.0, "r²SCAN": 0.0, "PBEsol": -0.001}, "isotropic_a_MHz": {"HSE06": -1.34, "DD-PBE0": -1.29, "r²SCAN": -3.14, "PBEsol": -7.96}, "axial_b_MHz": {"HSE06": 0.4, "DD-PBE0": 0.4, "r²SCAN": 0.42, "PBEsol": 0.42}, "principal_values_in_HSE06_MHz": [-1.77, -1.72, -0.53], "axis_of_b_in_HSE06": "0.30 0.00 0.95", "quadrupole_coupling_eQVzz/h_MHz": {"HSE06": 15.7, "DD-PBE0": 15.7, "r²SCAN": 15.2, "PBEsol": 15.4}, "η_in_HSE06": 0.68}, {"nucleus": "⁶⁹Ga", "count": 1, "role": "the defect's own", "place_Å": "-0.24 -0.01 1.65", "from_the_nearest_atom_with_the_most_spin_Å": 6.55, "neighbours": "6 O at 1.87 to 2.21 Å", "spin_on_each_atom": {"HSE06": 0.0, "DD-PBE0": 0.0, "r²SCAN": 0.0, "PBEsol": 0.0}, "isotropic_a_MHz": {"HSE06": -0.58, "DD-PBE0": -0.57, "r²SCAN": -1.27, "PBEsol": -4.95}, "axial_b_MHz": {"HSE06": 0.07, "DD-PBE0": 0.07, "r²SCAN": 0.09, "PBEsol": 0.13}, "principal_values_in_HSE06_MHz": [-0.68, -0.63, -0.43], "axis_of_b_in_HSE06": "0.00 0.00 1.00", "quadrupole_coupling_eQVzz/h_MHz": {"HSE06": -38.0, "DD-PBE0": -38.2, "r²SCAN": -36.7, "PBEsol": -35.8}, "η_in_HSE06": 0.62}, {"nucleus": "¹⁷O", "count": 1, "role": "the one with the most spin in HSE06", "place_Å": "-0.63 0.02 -4.89", "neighbours": "2 Ga at 1.98 Å", "spin_on_each_atom": {"HSE06": 0.933, "DD-PBE0": 0.937, "r²SCAN": 0.89, "PBEsol": 0.755}, "spin_in_its_sphere_in_HSE06": {"s": 0.013, "p": 0.733}, "isotropic_a_MHz": {"HSE06": -46.3, "DD-PBE0": -47.7, "r²SCAN": -101, "PBEsol": -26.0}, "core's_part_of_a_in_HSE06_MHz": 116, "axial_b_MHz": {"HSE06": -135, "DD-PBE0": -136, "r²SCAN": -131, "PBEsol": -109}, "principal_values_in_HSE06_MHz": [-317, 90.2, 87.8], "axis_of_b_in_HSE06": "0.82 0.00 0.57", "quadrupole_coupling_eQVzz/h_MHz": {"HSE06": -14.7, "DD-PBE0": -14.8, "r²SCAN": -13.9, "PBEsol": -10.8}, "η_in_HSE06": 0.3}, {"nucleus": "⁶⁹Ga", "count": 2, "place_Å": "-0.18 -1.54 -6.01", "from_the_nearest_atom_with_the_most_spin_Å": 1.98, "neighbours": "6 O at 1.91 to 2.11 Å", "spin_on_each_atom": {"HSE06": -0.007, "DD-PBE0": -0.007, "r²SCAN": -0.008, "PBEsol": -0.006}, "spin_in_its_sphere_in_HSE06": {"s": -0.005, "p": -0.008, "d": 0.001}, "isotropic_a_MHz": {"HSE06": -83.9, "DD-PBE0": -83.3, "r²SCAN": -88.7, "PBEsol": -90.9}, "axial_b_MHz": {"HSE06": -0.69, "DD-PBE0": -0.71, "r²SCAN": -0.81, "PBEsol": -0.35}, "principal_values_in_HSE06_MHz": [-85.3, -83.5, -83.0], "axis_of_b_in_HSE06": "0.01 0.77 0.64", "quadrupole_coupling_eQVzz/h_MHz": {"HSE06": 11.7, "DD-PBE0": 11.8, "r²SCAN": 11.1, "PBEsol": 11.1}, "η_in_HSE06": 0.38}, {"nucleus": "¹⁷O", "count": 2, "place_Å": "-2.08 -1.48 -6.64", "from_the_nearest_atom_with_the_most_spin_Å": 2.72, "neighbours": "4 Ga at 1.87 to 2.10 Å", "spin_on_each_atom": {"HSE06": 0.025, "DD-PBE0": 0.024, "r²SCAN": 0.033, "PBEsol": 0.043}, "spin_in_its_sphere_in_HSE06": {"s": 0.001, "p": 0.023}, "isotropic_a_MHz": {"HSE06": -4.24, "DD-PBE0": -4.4, "r²SCAN": -5.24, "PBEsol": -1.86}, "core's_part_of_a_in_HSE06_MHz": 3.85, "axial_b_MHz": {"HSE06": -4.94, "DD-PBE0": -4.81, "r²SCAN": -6.2, "PBEsol": -7.56}, "principal_values_in_HSE06_MHz": [-14.1, 0.76, 0.64], "axis_of_b_in_HSE06": "0.49 0.54 0.69", "quadrupole_coupling_eQVzz/h_MHz": {"HSE06": -2.33, "DD-PBE0": -2.33, "r²SCAN": -2.18, "PBEsol": -2.18}, "η_in_HSE06": 0.33}, {"nucleus": "⁶⁹Ga", "count": 1, "place_Å": "1.32 0.02 -8.70", "from_the_nearest_atom_with_the_most_spin_Å": 4.29, "neighbours": "4 O at 1.83 to 1.87 Å", "spin_on_each_atom": {"HSE06": 0.0, "DD-PBE0": 0.0, "r²SCAN": 0.0, "PBEsol": 0.0}, "isotropic_a_MHz": {"HSE06": -4.13, "DD-PBE0": -3.93, "r²SCAN": -5.84, "PBEsol": -7.41}, "axial_b_MHz": {"HSE06": 0.37, "DD-PBE0": 0.37, "r²SCAN": 0.42, "PBEsol": 0.45}, "principal_values_in_HSE06_MHz": [-4.53, -4.48, -3.4], "axis_of_b_in_HSE06": "-0.52 0.00 0.85", "quadrupole_coupling_eQVzz/h_MHz": {"HSE06": 15.4, "DD-PBE0": 15.5, "r²SCAN": 15.0, "PBEsol": 14.8}, "η_in_HSE06": 0.46}, {"nucleus": "⁶⁹Ga", "count": 2, "place_Å": "-3.46 -1.53 -5.38", "from_the_nearest_atom_with_the_most_spin_Å": 3.26, "neighbours": "4 O at 1.82 to 1.87 Å", "spin_on_each_atom": {"HSE06": -0.001, "DD-PBE0": -0.001, "r²SCAN": -0.001, "PBEsol": -0.001}, "isotropic_a_MHz": {"HSE06": -3.13, "DD-PBE0": -3.06, "r²SCAN": -3.73, "PBEsol": -4.96}, "axial_b_MHz": {"HSE06": 0.42, "DD-PBE0": 0.42, "r²SCAN": 0.41, "PBEsol": 0.39}, "principal_values_in_HSE06_MHz": [-3.67, -3.43, -2.29], "axis_of_b_in_HSE06": "0.83 0.50 0.25", "quadrupole_coupling_eQVzz/h_MHz": {"HSE06": 15.1, "DD-PBE0": 15.1, "r²SCAN": 14.8, "PBEsol": 14.9}, "η_in_HSE06": 0.35}], "agreement_between_methods": {"about": "Each is against HSE06. The overlap is 1 − Σ|s − s′|/Σ(|s| + |s′|) over all atoms, and is 1 where their spins are the same. The counts and the mean are over the shells above that have a principal value of 5 MHz or more in HSE06, and the mean is of the changes' sizes, in the principal value whose axis lies nearest to that of HSE06's largest. DD-PBE0 has nearly HSE06's share of exact exchange in this host, so their agreement is little test.", "DD-PBE0": {"overlap_of_the_atoms'_spins": 1.0, "shells_with_the_same_sign_of_a": "3 of 3", "same_strongest_shell": true, "mean_change_in_the_largest_principal_value_percent": 1}, "r²SCAN": {"overlap_of_the_atoms'_spins": 0.96, "shells_with_the_same_sign_of_a": "3 of 3", "same_strongest_shell": true, "mean_change_in_the_largest_principal_value_percent": 15}, "PBEsol": {"overlap_of_the_atoms'_spins": 0.83, "shells_with_the_same_sign_of_a": "3 of 3", "same_strongest_shell": true, "mean_change_in_the_largest_principal_value_percent": 17}}, "host_crystal": {"space_group": "C2/m", "primitive_cell_Å": ["0.0000 3.0398 0.0000", "-1.3888 0.0000 5.6410", "6.1283 -1.5199 0.0022"], "supercell_matrix": [[-2, -2, -1], [-4, 1, 0], [1, -1, -2]], "nearest_image_Å": 12.6}, "run_times": ["a rough start in PBEsol or PBEsol+U, an HSE06 relaxation, and the couplings in HSE06 and then in the three other methods, in VASP (169 atoms): 6,738 s on 32 vCPUs (AMD EPYC)."]}